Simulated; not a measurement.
{"formula": "Mg6Pt5Ag", "space_group": "P2/m", "property": "plasma frequency and Fermi velocity", "method": {"name": "r²SCAN", "program": "The DFT code and BoltzTraP2 26.3.1", "known_error": "In our tests on 28 metals, its plasma frequencies missed the measured ones by 13% in the median and were mostly too high, most of all in the magnets Fe and FeSn, at 1.7 and 2.6 times the measured."}, "notes": ["BoltzTraP2 interpolated the bands from 2317 irreducible k-points. The sums over the Fermi surface are at 300 K, without spin–orbit coupling. The plasma frequency is Drude's, unscreened. All electrons are taken to have one mean free path λ, which isn't calculated. Correlations that make electrons heavier are left out."], "values": {"plasma_frequency_eV": 5.95, "rms_fermi_velocity_1e5_m_per_s": 9.89, "resistivity_times_mean_free_path_1e-16_ohm_m2": 14.8, "lowest_plasma_frequency_eV": 5.22, "highest_plasma_frequency_eV": 6.77, "resistivity_times_mean_free_path_along_best_axis_1e-16_ohm_m2": 11.8, "resistivity_times_mean_free_path_along_worst_axis_1e-16_ohm_m2": 18.3}, "structure": {"cell": {"a": 4.627, "b": 5.975, "c": 6.958, "beta": 99.61}, "sites": [["Mg", "2i", 0, 0.243, 0], ["Mg", "4o", 0.3211, 0.2465, 0.6571], ["Pt", "1d", 0.5, 0, 0], ["Pt", "2m", 0.1736, 0, 0.3278], ["Pt", "2n", 0.1698, 0.5, 0.3259], ["Ag", "1e", 0.5, 0.5, 0]], "relaxed_in": "r²SCAN", "starting_structure": "a calculated one from the Alexandria database"}, "ground_state": {"method": "r²SCAN", "program": "dft", "energy_above_hull_meV_per_atom": 7, "magnetic_order": "none"}, "notes_on_the_results": {"notes": ["The plasma frequency is 6.77 eV at 23° from the normal to the bc plane, 5.76 at 8° from [10−1] and 5.22 along b, with a root mean square of 5.95. On their own k-mesh, these sums have 0.22 states per eV and atom at the Fermi level.", "The resistivity times λ is 11.8 × 10⁻¹⁶ Ω m² at 24° from the normal to the bc plane, 15.9 at 6° from [10−1] and 18.3 along b, with a harmonic mean of 14.8."]}, "run_times": {"this_property": ["r²SCAN single point with band energies, 9 runs (12 atoms, 270 k-points): from 12 s (bands at 115 k-points) to 27 s (bands at 320 k-points) on 16 vCPUs (AMD EPYC), summing to 3.3 min.", "BoltzTraP2, band interpolation and Boltzmann transport, 4 runs (12 atoms, 6 bands): from 21 s (801 irreducible k-points) to 41 s (2,317 irreducible k-points) on 4 vCPUs (AMD EPYC), summing to 1.8 min.", "Together these used 60 vCPU-minutes."]}}